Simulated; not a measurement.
{"formula": "Zn4SeS3", "space_group": "P-43m", "property": "a dopant's or impurity's charge states, levels and formation energy", "of": {"defect": "Bi on Se's site"}, "series": ["Guests on Se's site in Zn4SeS3 (P-43m)", "Bi on Se's site in different crystals"], "results": {"r²SCAN": {"method": {"name": "r²SCAN supercell at one k-point, searched from several starting structures in PBEsol, corrected for its size, and set against HSE06's band edges, with the energies of the states that are stable or nearly so from a larger supercell of 96 atoms", "program": "VASP 6.6.1 for the supercells and the alignment of the band edges, and our DFT code for the host's permittivities, gap in HSE06 and competing phases, with our own scripts for the search, the relaxations and the size correction", "known_error": "As it's run here, 23 levels of single acceptors were 0.20 eV from measured ones on average, or 48% of their mean depth, and mostly too deep. It gave no value for 1 more, which may be the harder ones. The tests of the method as it's run here weren't blind: the calculation, and our rules for which values count, were refined after results on those cases had been seen, though nothing was fitted to them. With earlier builds and no larger supercell, a blind test missed our pass mark on 15 acceptors, whose depths were 0.20 eV from measured ones on average (75% of the mean depth), and mostly too large. Formation energies were checked only for 8 interstitial 3d metals in Si, and were 0.43 eV (16%) from measured ones on average, and mostly too low.", "formation_energies": "They are VASP's, all lowered by 0.04 eV, which is our DFT code's difference from it on single points at a charge of 0, each with its own elements. That is because VASP's PAW files here are lighter."}, "values": {"host_band_gap_in_HSE06_eV": 3.03, "stable_charges": null, "transition_levels": [{"charges": "+5/+3", "above_valence_band_eV": null, "below_conduction_band_eV": null}, {"charges": "+3/+2", "above_valence_band_eV": null, "below_conduction_band_eV": null}, {"charges": "+2/+1", "above_valence_band_eV": 0.42, "below_conduction_band_eV": 2.61}, {"charges": "+1/0", "above_valence_band_eV": 1.05, "below_conduction_band_eV": 1.98}, {"charges": "0/-1", "above_valence_band_eV": 1.58, "below_conduction_band_eV": 1.45}], "formation_energy_with_fermi_level_at_valence_band_top_eV": {"+5": 0.56, "+4": 0.71, "+3": null, "+2": 0.62, "+1": 1.05, "0": 2.1, "-1": 3.68}, "formation_energy_with_fermi_level_in_mid_gap_eV": 2.1, "growth_for_these_energies": {"favours_the_defect": "most", "chemical_potentials_from_elements_at_0_K_eV": {"Bi": 0.0, "Se": -1.7}, "in_equilibrium_with": ["the phases into which the crystal would decompose, in its place", "elemental Bi", "elemental Zn", "solid ZnSe from the Materials Project"]}, "unpaired_electrons": {"+5": 0, "+3": 0, "+2": null, "+1": 2, "0": 1, "-1": 0}}, "bader_charges": {"method": "Bader's partition of r²SCAN's density in our DFT code, on VASP's structures and spins, in units of e. They are usually much smaller than formal charges.", "by_the_cell's_charge": {"+5": {"guest": 1.32, "atom_that_it_replaces": -0.84, "nearest_neighbours": [{"element": "S", "count": 3, "mean_charge": -0.85, "in_the_perfect_crystal": -0.97}]}, "+2": {"guest": 0.22, "atom_that_it_replaces": -0.84, "nearest_neighbours": [{"element": "Zn", "count": 4, "mean_charge": 0.86, "in_the_perfect_crystal": 0.93}]}, "+1": {"guest": -0.08, "atom_that_it_replaces": -0.84, "nearest_neighbours": [{"element": "Zn", "count": 4, "mean_charge": 0.83, "in_the_perfect_crystal": 0.93}]}, "0": {"guest": -0.35, "atom_that_it_replaces": -0.84, "nearest_neighbours": [{"element": "Zn", "count": 4, "mean_charge": 0.79, "in_the_perfect_crystal": 0.93}]}, "−1": {"guest": -0.58, "atom_that_it_replaces": -0.84, "nearest_neighbours": [{"element": "Zn", "count": 4, "mean_charge": 0.75, "in_the_perfect_crystal": 0.93}]}}}, "second_code": {"method": "Our DFT code repeated the stable states in r²SCAN as single points on VASP's structures and spins, with its own PAW files and its own energies of the elements. It then searched each for a lower electronic state, with the spin free and the atoms held. The structures, the band edges, any change in a larger supercell and any hydrogen-like estimate are taken from the first calculation, so those aren't checked.", "levels_above_valence_band": {"(+2/+1)": {"VASP_eV": 0.42, "dft_eV": 0.42, "difference_as_percent_of_the_gap": -0.2}, "(+1/0)": {"VASP_eV": 1.05, "dft_eV": 1.04, "difference_as_percent_of_the_gap": -0.2}, "(0/−1)": {"VASP_eV": 1.58, "dft_eV": 1.57, "difference_as_percent_of_the_gap": -0.4}}, "formation_energy_from_the_elements_in_mid_gap": {"VASP_eV": 3.85, "dft_eV": 3.8, "difference_as_percent": -1.1}, "search_by_charge": {"+5": "It found no state more than 0.05 eV lower.", "+2": "It found no state more than 0.05 eV lower.", "+1": "It found no state more than 0.05 eV lower.", "0": "It found no state more than 0.05 eV lower.", "−1": "It found no state more than 0.05 eV lower."}}, "g0w0": {"method": "Our DFT code ran G₀W₀ from r²SCAN, without spin–orbit coupling, on the host's own cell, with a k-mesh of 3×3×3, and on the defect's closed shells, with the supercell's 48 sites and one k-point. A closed shell's quasiparticle gives the level with the atoms held, and our own code corrects that for the cell's size, taking its charge as a point. VASP's energy of the relaxation that follows is added where an electron leaves, and subtracted where one arrives. A level that takes several electrons at once is the mean of its steps. These levels weren't converged in the cell's size or checked against measurements, and a d or f level can depend strongly on the functional from which G₀W₀ starts.", "host's_gap_eV": 3.4, "levels": {"(0/−1)": {"r²SCAN's_level_as_percent_of_HSE06's_gap": 52, "G₀W₀'s_level_above_its_valence_band_eV": 1.76, "as_percent_of_its_gap": 52, "steps": [{"from_charge": -1, "to_charge": 0, "G₀W₀'s_level_with_the_atoms_held_eV": 1.39, "r²SCAN's_relaxation_energy_eV": 0.35, "change_in_a_larger_supercell_eV": 0.02}]}}}}, "HSE06": {"method": {"name": "HSE06 supercell at one k-point, with the atoms relaxed from where r²SCAN left them after a search in PBEsol, and corrected for its size, with r²SCAN's changes of energy in a larger supercell of 96 atoms", "program": "Our DFT code, after the semilocal runs in VASP 6.6.1, with our own scripts for the search, the relaxations and the size correction", "known_error": "As it's run here, 22 levels of single acceptors were 0.12 eV from measured ones on average, or 29% of their mean depth. It gave no value for 2 more, which may be the harder ones. The tests of the method as it's run here weren't blind: the calculation, and our rules for which values count, were refined after results on those cases had been seen, though nothing was fitted to them."}, "values": {"host_band_gap_eV": 3.03, "stable_charges": null, "transition_levels": [{"charges": "+5/+2", "above_valence_band_eV": null, "below_conduction_band_eV": null}, {"charges": "+2/+1", "above_valence_band_eV": 0.35, "below_conduction_band_eV": 2.69}, {"charges": "+1/0", "above_valence_band_eV": 1.0, "below_conduction_band_eV": 2.03}, {"charges": "0/-1", "above_valence_band_eV": 1.53, "below_conduction_band_eV": 1.51}]}}, "DD-RSH-CAM": {"method": {"name": "DD-RSH-CAM supercell at one k-point, with the atoms relaxed from where r²SCAN left them after a search in PBEsol, and corrected for its size, with r²SCAN's changes of energy in a larger supercell of 96 atoms", "program": "Our DFT code, after the semilocal runs in VASP 6.6.1, with our own scripts for the search, the relaxations and the size correction", "known_error": "As it's run here, 20 levels of single acceptors were 0.53 eV from measured ones on average, or 122% of their mean depth, and mostly too deep. We count that as a miss. It gave no value for 4 more, which may be the harder ones. The tests of the method as it's run here weren't blind: the calculation, and our rules for which values count, were refined after results on those cases had been seen, though nothing was fitted to them."}, "values": {"host_band_gap_eV": 3.71, "stable_charges": null, "transition_levels": [{"charges": "+5/+4", "above_valence_band_eV": 0.52, "below_conduction_band_eV": 3.18}, {"charges": "+4/+2", "above_valence_band_eV": null, "below_conduction_band_eV": null}, {"charges": "+2/+1", "above_valence_band_eV": 0.71, "below_conduction_band_eV": 3.0}, {"charges": "+1/0", "above_valence_band_eV": 1.39, "below_conduction_band_eV": 2.32}, {"charges": "0/-1", "above_valence_band_eV": 1.94, "below_conduction_band_eV": 1.77}], "capture_of_a_carrier": {"charge_before": -1, "captures": "hole", "zero_phonon_line_eV": 1.94, "relaxation_energy_eV": 0.48, "mean_phonon_energy_meV": 29, "huang_rhys_factor": 16.6, "classical_barrier_to_nonradiative_capture_eV": 1.13, "emission_peak_if_radiative_eV": 1.47, "emission_width_at_300_K_eV": 0.39}}}}, "formation_energy_from_the_elements_in_mid_gap": {"about": "The guest comes from its element at 0 K, and any atom that it replaces returns to its own, so no compound limits their chemical potentials. The Fermi level is in the middle of HSE06's gap, and each method has its own lowest charge there. The elements have r²SCAN's structures and magnetic orders in each method, but for weak moments and moves worth under 0.05 eV, and any change that r²SCAN found in a larger supercell is added in each. Unless it's noted otherwise, the r²SCAN and rev-vdW-DF2 values are VASP's, shifted by our DFT code's difference from it on single points in r²SCAN. The HSE06 value comes from the same code and supercells as its levels, with no dispersion forces. The rev-vdW-DF2 value comes from single points in VASP on r²SCAN's structures and spins, at each charge within 0.5 eV of the lowest in r²SCAN. HSE06's and rev-vdW-DF2's formation energies haven't been checked against measurements.", "r²SCAN": {"program": "VASP, shifted towards our DFT code", "charge": 0, "energy_eV": 3.8}, "HSE06": {"no_value": "It isn't settled in this method."}, "rev-vdW-DF2": {"program": "VASP, shifted towards our DFT code", "charge": 0, "energy_eV": 3.6}, "agreement": {"on_the_sign": "they agree", "spread_eV": 0.2, "spread_as_percent_of_the_mean_size": 5}}, "explaining_quantities": {"about": "These are for the first supercell, and the charges that came out stable, except those whose energy is only an estimate. Each functional relaxes from the last one's structure, and stops once it's predicted to gain under 8 meV more (16 in r²SCAN, after its first step), so distances may be a few hundredths of an Å off its own minimum, or still the last one's. One k-point can split bonds that should be equal, by as much as 6% for a soft centre in a narrow gap, and so a splitting of that size doesn't show a real distortion. A guest's move off its site may be false too. Orbitals are Kohn–Sham ones at the supercell's one k-point, which misses the band edges, and count from that functional's own valence-band top with no correction for the cell's charge, so they aren't transition levels. The nearest atoms needn't all be bonded.", "host_band_edges_on_r²SCAN's_structure_with_the_mean_potentials_aligned": {"r²SCAN": {"valence_band_top_eV": 0.0, "conduction_band_bottom_eV": 2.4}, "HSE06": {"valence_band_top_eV": -0.42, "conduction_band_bottom_eV": 2.62}}, "host_static_permittivity_in_r²SCAN_principal_values": [8.8, 8.8, 8.8], "r²SCAN": {"moments_and_shares": "within VASP's atomic spheres", "nearest_atoms_of_the_replaced_atom_Å": {"Zn": [2.42, 2.42, 2.42, 2.42]}, "by_charge": {"+5": {"is_settled": false, "nearest_atoms_Å": {"S": [2.56, 2.63, 2.64], "Zn": [3.31]}, "guest_off_its_site_Å": 1.81, "largest_move_of_a_host_atom_Å": 2.78, "the_cell's_moment_μB": 0, "highest_filled_orbital": {"eV": -0.5, "percent_on_the_guest": 0}, "lowest_empty_orbital": {"eV": 1.88, "percent_on_the_guest": 48}}, "+2": {"is_settled": false, "nearest_atoms_Å": {"Zn": [2.84, 2.84, 2.84, 2.85]}, "guest_off_its_site_Å": 0.02, "largest_move_of_a_host_atom_Å": 0.43, "the_cell's_moment_μB": 3, "moment_on_the_guest_μB": 1.37, "highest_filled_orbital": {"eV": -0.28, "percent_on_the_guest": 38}, "lowest_empty_orbital": {"eV": 0.77, "percent_on_the_guest": 56}}, "+1": {"is_settled": false, "no_atom_moved_in_this_functional": true, "nearest_atoms_Å": {"Zn": [2.64, 2.65, 2.74, 2.75]}, "guest_off_its_site_Å": 0.02, "largest_move_of_a_host_atom_Å": 0.32, "the_cell's_moment_μB": 2, "moment_on_the_guest_μB": 0.86, "highest_filled_orbital": {"eV": 0.31, "percent_on_the_guest": 47}, "lowest_empty_orbital": {"eV": 0.89, "percent_on_the_guest": 51}}, "0": {"is_settled": false, "no_atom_moved_in_this_functional": true, "nearest_atoms_Å": {"Zn": [2.6, 2.6, 2.61, 2.61]}, "guest_off_its_site_Å": 0.01, "largest_move_of_a_host_atom_Å": 0.22, "the_cell's_moment_μB": 1, "moment_on_the_guest_μB": 0.43, "highest_filled_orbital": {"eV": 0.59, "percent_on_the_guest": 46}, "lowest_empty_orbital": {"eV": 1.09, "percent_on_the_guest": 50}}, "-1": {"is_settled": false, "no_atom_moved_in_this_functional": true, "nearest_atoms_Å": {"Zn": [2.54, 2.54, 2.54, 2.54]}, "guest_off_its_site_Å": 0.01, "largest_move_of_a_host_atom_Å": 0.12, "the_cell's_moment_μB": 0, "highest_filled_orbital": {"eV": 0.9, "percent_on_the_guest": 46}, "lowest_empty_orbital": {"eV": 3.78, "percent_on_the_guest": 1}}}}, "HSE06": {"moments_and_shares": "Hirshfeld's and Voronoi's, in our DFT code", "nearest_atoms_of_the_replaced_atom_Å": {"Zn": [2.42, 2.42, 2.42, 2.42]}, "by_charge": {"+5": {"is_settled": false, "nearest_atoms_Å": {"S": [2.54, 2.6, 2.6], "Zn": [3.27]}, "guest_off_its_site_Å": 1.85, "largest_move_of_a_host_atom_Å": 2.77, "the_cell's_moment_μB": 0, "highest_filled_orbital": {"eV": -0.52, "percent_on_the_guest": 0}, "lowest_empty_orbital": {"eV": 2.58, "percent_on_the_guest": 33}}, "+2": {"is_settled": false, "nearest_atoms_Å": {"Zn": [2.86, 2.87, 2.87, 2.87]}, "guest_off_its_site_Å": 0.02, "largest_move_of_a_host_atom_Å": 0.45, "the_cell's_moment_μB": 3, "moment_on_the_guest_μB": 1.64, "highest_filled_orbital": {"eV": -0.22, "percent_on_the_guest": 35}, "lowest_empty_orbital": {"eV": 1.38, "percent_on_the_guest": 47}}, "+1": {"is_settled": false, "nearest_atoms_Å": {"Zn": [2.65, 2.67, 2.8, 2.81]}, "guest_off_its_site_Å": 0.07, "largest_move_of_a_host_atom_Å": 0.35, "the_cell's_moment_μB": 2, "moment_on_the_guest_μB": 1.02, "highest_filled_orbital": {"eV": 0.5, "percent_on_the_guest": 38}, "lowest_empty_orbital": {"eV": 1.61, "percent_on_the_guest": 43}}, "0": {"is_settled": false, "no_atom_moved_in_this_functional": true, "nearest_atoms_Å": {"Zn": [2.6, 2.6, 2.61, 2.61]}, "guest_off_its_site_Å": 0.01, "largest_move_of_a_host_atom_Å": 0.22, "the_cell's_moment_μB": 1, "moment_on_the_guest_μB": 0.47, "highest_filled_orbital": {"eV": 0.7, "percent_on_the_guest": 36}, "lowest_empty_orbital": {"eV": 1.67, "percent_on_the_guest": 39}}, "-1": {"is_settled": false, "nearest_atoms_Å": {"Zn": [2.52, 2.52, 2.52, 2.52]}, "guest_off_its_site_Å": 0.01, "largest_move_of_a_host_atom_Å": 0.1, "the_cell's_moment_μB": 0, "highest_filled_orbital": {"eV": 0.96, "percent_on_the_guest": 35}, "lowest_empty_orbital": {"eV": 4.45, "percent_on_the_guest": 0}}}}, "DD-RSH-CAM": {"moments_and_shares": "Hirshfeld's and Voronoi's, in our DFT code", "nearest_atoms_of_the_replaced_atom_Å": {"Zn": [2.42, 2.42, 2.42, 2.42]}, "by_charge": {"+5": {"is_settled": false, "nearest_atoms_Å": {"S": [2.5, 2.59, 2.6], "Zn": [3.27]}, "guest_off_its_site_Å": 1.86, "largest_move_of_a_host_atom_Å": 2.77, "the_cell's_moment_μB": 0, "highest_filled_orbital": {"eV": -0.5, "percent_on_the_guest": 0}, "lowest_empty_orbital": {"eV": 3.18, "percent_on_the_guest": 32}}, "+4": {"is_settled": false, "nearest_atoms_Å": {"S": [2.55, 2.61, 3.14], "Zn": [3.22]}, "guest_off_its_site_Å": 1.58, "largest_move_of_a_host_atom_Å": 2.6, "the_cell's_moment_μB": 1, "moment_on_the_guest_μB": 0.55, "highest_filled_orbital": {"eV": 0.93, "percent_on_the_guest": 45}, "lowest_empty_orbital": {"eV": 2.77, "percent_on_the_guest": 45}}, "+2": {"is_settled": false, "nearest_atoms_Å": {"Zn": [2.88, 2.88, 2.89, 2.89]}, "guest_off_its_site_Å": 0.03, "largest_move_of_a_host_atom_Å": 0.47, "the_cell's_moment_μB": 3, "moment_on_the_guest_μB": 1.69, "highest_filled_orbital": {"eV": -0.16, "percent_on_the_guest": 37}, "lowest_empty_orbital": {"eV": 1.96, "percent_on_the_guest": 48}}, "+1": {"is_settled": false, "nearest_atoms_Å": {"Zn": [2.67, 2.69, 2.81, 2.82]}, "guest_off_its_site_Å": 0.07, "largest_move_of_a_host_atom_Å": 0.37, "the_cell's_moment_μB": 2, "moment_on_the_guest_μB": 1.06, "highest_filled_orbital": {"eV": 0.67, "percent_on_the_guest": 41}, "lowest_empty_orbital": {"eV": 2.23, "percent_on_the_guest": 45}}, "0": {"is_settled": false, "nearest_atoms_Å": {"Zn": [2.61, 2.62, 2.63, 2.64]}, "guest_off_its_site_Å": 0.02, "largest_move_of_a_host_atom_Å": 0.25, "the_cell's_moment_μB": 1, "moment_on_the_guest_μB": 0.5, "highest_filled_orbital": {"eV": 0.91, "percent_on_the_guest": 38}, "lowest_empty_orbital": {"eV": 2.39, "percent_on_the_guest": 42}}, "-1": {"is_settled": false, "nearest_atoms_Å": {"Zn": [2.53, 2.53, 2.53, 2.53]}, "guest_off_its_site_Å": 0.01, "largest_move_of_a_host_atom_Å": 0.12, "the_cell's_moment_μB": 0, "highest_filled_orbital": {"eV": 1.15, "percent_on_the_guest": 37}, "lowest_empty_orbital": {"eV": 5.08, "percent_on_the_guest": 0}}}}}, "structure": {"host": {"relaxed_in": "r²SCAN", "relaxed_by": "our DFT code", "cell": {"a": 5.459}, "sites": [["Zn", "4e", 0.2564, 0.2564, 0.2564], ["Se", "1a", 0, 0, 0], ["S", "3c", 0, 0.5, 0.5]], "starting_structure": "an ordered model of a disordered alloy, made by putting other elements into a structure from the Materials Project or the Crystallography Open Database and relaxing it with the learned potential PET-OMat"}, "defect_in_r²SCAN": {"supercell_vectors_Å": [[-5.459, -5.459, 5.459], [-5.459, 5.459, 5.459], [-5.459, 0.0, -10.918]], "the_16_nearest_atoms_from_the_guest_by_charge_Å": {"+5, not settled": [["S", -1.68, 1.67, 0.96], ["S", -1.6, -1.06, -1.81], ["S", 1.06, 1.58, -1.82], ["Zn", -0.32, 0.27, -3.29], ["Zn", 2.77, 0.55, 2.55], ["Zn", -0.25, 3.03, 2.34], ["Zn", -0.51, -2.78, 2.62], ["Zn", -3.04, 0.26, 2.36], ["Zn", 2.83, -2.78, -0.72], ["Zn", 2.62, 3.08, -0.4], ["S", 1.06, 1.58, 3.6], ["S", -1.6, -1.07, 3.6], ["Zn", -3.11, -2.63, -0.41], ["Zn", -2.89, 2.88, -0.68], ["Zn", 2.67, 0.23, -3.21], ["Zn", -0.24, -2.67, -3.22]], "+2, not settled": [["Zn", 1.65, 1.62, 1.65], ["Zn", -1.66, 1.62, -1.65], ["Zn", -1.63, -1.66, 1.64], ["Zn", 1.63, -1.66, -1.63], ["S", 2.74, 0.0, -2.74], ["S", 0.01, 2.74, -2.75], ["S", -2.74, 0.0, 2.75], ["S", 2.76, 2.73, -0.01], ["S", -0.01, 2.74, 2.75], ["S", -2.76, 2.74, 0.02], ["S", -2.76, -0.04, -2.75], ["S", -0.03, -2.77, -2.75], ["S", 0.03, -2.77, 2.75], ["S", 2.76, -0.04, 2.75], ["S", -2.76, -2.76, -0.01], ["S", 2.76, -2.77, 0.02]], "+1, not settled": [["Zn", 1.62, -1.44, -1.51], ["Zn", -1.62, -1.44, 1.52], ["Zn", -1.64, 1.57, -1.53], ["Zn", 1.64, 1.58, 1.54], ["S", 0.0, -2.68, 2.7], ["S", 0.0, -2.69, -2.7], ["S", -0.01, 2.73, -2.71], ["S", 0.02, 2.74, 2.72], ["S", -2.79, -2.74, 0.0], ["S", -2.78, 0.0, -2.75], ["S", 2.78, 0.0, 2.76], ["S", 2.79, -2.75, 0.0], ["S", 2.79, 2.79, -0.03], ["S", -2.79, 2.79, 0.03], ["S", -2.81, 0.04, 2.79], ["S", 2.82, 0.04, -2.79]], "0, not settled": [["Zn", 1.53, -1.42, -1.54], ["Zn", 1.54, 1.41, 1.56], ["Zn", -1.57, 1.4, -1.54], ["Zn", -1.55, -1.42, 1.54], ["S", 2.74, 2.72, 0.01], ["S", -0.03, 2.73, -2.74], ["S", -0.01, -2.74, 2.75], ["S", -2.76, 2.73, -0.01], ["S", 0.02, 2.74, 2.75], ["S", 2.75, -2.74, -0.01], ["S", 0.0, -2.75, -2.75], ["S", -2.76, -2.74, 0.01], ["S", 2.82, 0.01, -2.8], ["S", -2.83, 0.01, 2.8], ["S", 2.82, -0.03, 2.83], ["S", -2.83, -0.03, -2.83]], "-1, not settled": [["Zn", 1.46, -1.48, -1.46], ["Zn", -1.46, 1.47, -1.47], ["Zn", 1.46, 1.47, 1.47], ["Zn", -1.46, -1.48, 1.46], ["S", 2.77, -0.01, -2.75], ["S", -2.77, -0.01, 2.75], ["S", 2.77, 0.01, 2.78], ["S", -2.77, 0.01, -2.78], ["S", -2.78, 2.78, -0.01], ["S", 2.78, 2.79, 0.01], ["S", 0.01, 2.79, 2.78], ["S", -0.01, 2.79, -2.78], ["S", 2.78, -2.79, 0.0], ["S", -2.78, -2.79, 0.0], ["S", 0.0, -2.79, -2.78], ["S", 0.0, -2.79, 2.78]]}}}, "notes": {"on all the methods": ["Charges from +5 to −1 were calculated, in a supercell of 48 atoms whose images lie 9.5 Å apart. There, at one mean-value k-point, away from Γ, VASP relaxed 92 defect structures with PBEsol, and then, with r²SCAN, the best at each charge that the defect held. A relaxation stops, often at its first step in the second functional, once it is predicted to gain under 4 meV more in the first or 8 meV in the second (16 after its first step), and that gain is counted. One that runs out of steps may have up to 50 meV left. The size correction (after Kumagai and Oba) uses a static permittivity of 8.8. Of the structures in PBEsol, 48 began from random distortions, at charges of +4, +3, +2, +1, 0 and −1. Where PBEsol left other forms near the best there, the lowest few were relaxed in r²SCAN too. Last, seven in PBEsol began from the best structure of a nearby charge. That stage, with its finds carried to nearby charges, lowered the first supercell's own state by 1.50 eV at +5 and 0.63 eV at +4.", "No charge more positive than +5 was calculated, though it may reach one, so a level may be missing, and the formation energy too high.", "Only the nearest neighbours are listed, so longer bonds may be left out.", "Every value leaves out spin–orbit coupling, which in r²SCAN narrows the host's gap by 0.05 eV (2%).", "The host was relaxed with its symmetry kept. On a coarser k-mesh that both codes took, VASP's gap with the supercell's PAW files differs from our DFT code's in HSE06 by −0.020 eV (−0.7%), and in DD-RSH-CAM by −0.018 eV (−0.5%).", "DD-RSH-CAM's share of exact exchange comes from the electronic permittivity in r²SCAN, and wasn't made self-consistent. Fitted to the screening in the random-phase approximation on r²SCAN's bands, its inverse range is 1.28 Å⁻¹.", "The search can still miss a lower structure. In 91 settled defects of a random sample, twelve further random starting structures at each charge that they held lowered the least energy at some Fermi level by over 0.1 eV in 11, in r²SCAN's first supercell. The median of those falls was 0.4 eV (17% of the gap), and the largest 1.9 eV. Counting unstable charges too, 27 of 424 states fell by over 0.1 eV. This record's values include no such further random structures.", "To scale any error here, 0.1 eV is 3.3% of this crystal's gap in HSE06. The tests and other runs of ours that the methods' notes cite mostly used earlier builds of the programs."], "on r²SCAN": ["Aligned by the mean electrostatic potential, HSE06's valence-band top lies 0.42 eV below r²SCAN's, and its conduction-band bottom 0.22 eV above r²SCAN's, whose gap is 2.40 eV with the supercell's settings. Unless it is said below, a deep level stays put while those edges move, so its depth changes by that edge's shift.", "With r²SCAN, VASP also relaxed the states that are stable or nearly so in a larger supercell, of 96 atoms whose images lie 13.4 Å apart, and corrected them likewise. That changed their energies by +0.54 eV at +5, +0.39 eV at +4, +0.29 eV at +3, −0.06 eV at +2, −0.06 eV at +1, 0.00 eV at 0 and +0.02 eV at −1. The results include those changes, while the structures and the relaxation that follows a capture are the first cell's. Any other charge takes the change of the nearest one that was repeated. Counting from the valence-band top, the first cell alone gave (+5/+2) at 0.22 eV; (+2/+1) at 0.43 eV; (+1/0) at 0.99 eV; (0/−1) at 1.57 eV. Not all of that is settled. A still larger cell might move (+5/+2) by up to as much again, either way.", "At a charge of −1, it has 4 Zn at 2.54 Å, where Se had 4 Zn at 2.42 Å. At a charge of 0, with one unpaired electron and 56% of the atoms' spin on one Bi, it has 4 Zn at 2.60 Å, where Se had 4 Zn at 2.42 Å. At a charge of +1, with two unpaired electrons and 58% of the atoms' spin on one Bi, it has 4 Zn at 2.64 to 2.75 Å, where Se had 4 Zn at 2.42 Å. At a charge of +2, with three unpaired electrons and 62% of the atoms' spin on one Bi, it has 4 Zn at 2.84 Å, where Se had 4 Zn at 2.42 Å. At a charge of +5, it has 3 S at 2.56 to 2.64 Å, where Se had 4 Zn at 2.42 Å (of which 4 Zn are now 3.31 to 4.03 Å away), and lies 1.8 Å off the site, and one Zn atom has moved 2.8 Å away from the defect's site.", "At a charge of +3 it or the atoms near it can rearrange, but the best such structure that was found misses being stable by 0.47 eV where it comes nearest: it has 3 Zn at 2.70 to 2.94 Å and 2 S at 2.70 to 2.75 Å, where Se had 4 Zn at 2.42 Å (of which 1 Zn is now 3.85 Å away), and lies 1.0 Å off the site, and 2 Zn atoms have moved 0.7 Å away from the defect's site.", "These energies put the crystal 8 meV per atom above its competing phases of other formulas, which is within the functional's error, so it is taken as level with them, which narrows the chemical potentials' range or fixes them.", "Of that relaxation, 0.12 eV is the correction for the cell's size, mostly for the ions' polarisation beyond it. The motion and its forces are only those within the cell. By the forces that set off that motion, the phonons' mean energy is 25 meV, and so the Huang–Rhys factor is 14. That makes the band 0.22 eV wide at half its height in the cold, and 0.33 eV at 300 K. The two states' parabolas cross 1.1 eV up, which is the classical barrier to capture without light. Any error in HSE06's gap passes into these energies. Stiff modes rule the phonons' mean energy, so the Huang–Rhys factor is a lower bound. In our tests of an earlier version of this method in GaN, emission peaks were 0.15 to 0.9 eV too low, or 4 to 26% of its gap.", "The spin isn't settled, since in the first supercell, with one unpaired electron the charge of +2 lies only about 0.14 eV higher than with three. Spin–orbit coupling is left out, and could move a level in the 6p shell of Bi by half an eV or more, though hardly one in its 6s shell. At a charge of +5 the correction for the cell's size is 4.3 eV. It takes the charge as a point, and hasn't been tested here at so high a charge, so what rests on that state is less sure than usual.", "The closed shell at a charge of +3 came out unstable beside a stable open one, from whose structure it may not have been started. So a lower form or spin of it may have been missed, and its energy and levels aren't settled.", "These numbers aren't settled, and are only for information. The charges that came out stable are +5, +2, +1, 0 and −1. Counted from the valence-band top, the runs put the level (+5/+2) at 0.02 eV.", "The size correction reaches 4.3 eV in the first supercell, so the energy at a charge of +5, +4 and +3 is less sure. HSE06 often makes so wide a gap too narrow, by a few tenths of an eV or, in the widest, by over 2 eV, so levels may lie further from one edge or both than is given, and one just inside the true gap may be missed. The edges' error also passes into the formation energies of charged states, and of those with a shallow or localised carrier.", "The chemical potentials rest on energies at 0 K in r²SCAN, by our DFT code, of the elements, the host and any competing phases, each relaxed within its symmetry and searched for lower magnetic states in small cells. Those phases were picked from lists of known and predicted crystals by earlier calculations and learned potentials' estimates, so one may have been missed. Unmeasured cells that seem to be only the host with a little of the guest weren't counted."], "on HSE06": ["Our DFT code then relaxed the perfect cell and nine of the defect's structures in HSE06, on the same lattice. The perfect cell's atoms hardly moved. The valence-band top and the gap of 3.03 eV are HSE06's by our DFT code for the crystal's own cell, whose atoms were relaxed likewise, but on a k-mesh and with its symmetry kept. That hardly changed the gap.", "The study in r²SCAN has these doubts. The closed shell at a charge of +3 came out unstable beside a stable open one, from whose structure it may not have been started. So a lower form or spin of it may have been missed, and its energy and levels aren't settled. The hybrid started only from its structures, so a level beside a charge of +3 isn't settled here either.", "At each structure's end our DFT code searched for a lower electronic state, with the net spin free. The atoms were held in that search, so it can miss a state that is lower only once they have moved. For the states that count it found none more than 0.03 eV lower.", "With r²SCAN, VASP also relaxed the states that are stable or nearly so in a larger supercell, of 96 atoms whose images lie 13.4 Å apart, and corrected them likewise. That changed their energies by +0.54 eV at +5, +0.39 eV at +4, +0.29 eV at +3, −0.06 eV at +2, −0.06 eV at +1, 0.00 eV at 0 and +0.02 eV at −1. HSE06 wasn't run in that cell, and its energies at those charges are given the same changes. A still larger cell might move a level by up to as much again, either way. Any other charge takes the change of the nearest one that was repeated.", "As the Fermi level rises through the gap, the defect's charge seems to go from +5 to +2, then +1, then 0, then −1. (+5/+2) isn't settled, and came out 0.15 eV above the valence-band top and 2.88 eV below the conduction-band bottom.", "Not all of that study's levels are settled.", "At a charge of −1, it has 4 Zn at 2.52 Å, where Se had 4 Zn at 2.42 Å. At a charge of 0, with one unpaired electron and 47% of the atoms' spin on one Bi, it has 4 Zn at 2.60 Å, where Se had 4 Zn at 2.42 Å. At a charge of +1, with two unpaired electrons and 51% of the atoms' spin on one Bi, it has 4 Zn at 2.65 to 2.81 Å, where Se had 4 Zn at 2.42 Å. At a charge of +2, with three unpaired electrons and 55% of the atoms' spin on one Bi, it has 4 Zn at 2.87 Å, where Se had 4 Zn at 2.42 Å. At a charge of +5, it has 3 S at 2.54 to 2.60 Å, where Se had 4 Zn at 2.42 Å (of which 4 Zn are now 3.27 to 4.03 Å away), and lies 1.8 Å off the site, and one Zn atom has moved 2.8 Å away from the defect's site.", "At a charge of +3 it can rearrange, but the best such structure that was found misses being stable by 0.31 eV where it comes nearest: it has 2 S at 2.65 to 2.69 Å and 3 Zn at 2.72 to 2.96 Å, where Se had 4 Zn at 2.42 Å (of which 1 Zn is now 3.88 Å away), and lies 1.1 Å off the site, and 2 Zn atoms have moved 0.7 to 0.8 Å away from the defect's site.", "The defect's own relaxation in HSE06 gained 0.02 eV at +5, 0.01 eV at +4, 0.02 eV at +3, 0.01 eV at +2, 0.02 eV at +1, 0.00 eV at 0 and 0.00 eV at −1.", "Of that relaxation, 0.12 eV is the correction for the cell's size, mostly for the ions' polarisation beyond it. The motion and its forces are only those within the cell. By the forces that set off that motion, the phonons' mean energy is 27 meV, and so the Huang–Rhys factor is 17. That makes the band 0.26 eV wide at half its height in the cold, and 0.38 eV at 300 K. The two states' parabolas cross 0.64 eV up, which is the classical barrier to capture without light. Any error in HSE06's gap passes into these energies. Stiff modes rule the phonons' mean energy, so the Huang–Rhys factor is a lower bound. This hybrid's light, as it's calculated here, wasn't checked against measurement.", "Spin–orbit coupling is left out, and could move a level in the 6p shell of Bi by half an eV or more, though hardly one in its 6s shell. That near the valence-band top, and at so high a charge, (+5/+2) may not lie in the gap at all, given the error of the correction for the cell's size. At a charge of +5 the correction for the cell's size is 4.1 eV. It takes the charge as a point, and hasn't been tested here at so high a charge, so what rests on that state is less sure than usual.", "HSE06 often makes so wide a gap too narrow, by a few tenths of an eV or, in the widest, by over 2 eV, so levels may lie further from one edge or both than is given, and one just inside the true gap may be missed."], "on DD-RSH-CAM": ["Our DFT code then relaxed the perfect cell and nine of the defect's structures in DD-RSH-CAM, on the same lattice. The perfect cell's atoms hardly moved. The valence-band top and the gap of 3.71 eV are DD-RSH-CAM's by our DFT code for the crystal's own cell, whose atoms were relaxed likewise, but on a k-mesh and with its symmetry kept. That widened the gap by 0.01 eV. DD-RSH-CAM's share of exact exchange falls from 100% at short range to 18% at long range, which is the inverse of the crystal's electronic permittivity, and is half way between at 0.4 Å.", "The study in r²SCAN has these doubts. The closed shell at a charge of +3 came out unstable beside a stable open one, from whose structure it may not have been started. So a lower form or spin of it may have been missed, and its energy and levels aren't settled. The hybrid started only from its structures, so a level beside a charge of +3 isn't settled here either.", "At each structure's end our DFT code searched for a lower electronic state, with the net spin free. The atoms were held in that search, so it can miss a state that is lower only once they have moved. For the states that count it found none more than 0.03 eV lower.", "With r²SCAN, VASP also relaxed the states that are stable or nearly so in a larger supercell, of 96 atoms whose images lie 13.4 Å apart, and corrected them likewise. That changed their energies by +0.54 eV at +5, +0.39 eV at +4, +0.29 eV at +3, −0.06 eV at +2, −0.06 eV at +1, 0.00 eV at 0 and +0.02 eV at −1. DD-RSH-CAM wasn't run in that cell, and its energies at those charges are given the same changes. A still larger cell might move a level by up to as much again, either way. Any other charge takes the change of the nearest one that was repeated.", "As the Fermi level rises through the gap, the defect's charge seems to go from +5 to +4, then +2, then +1, then 0, then −1. (+5/+4) lies 0.52 eV above the valence-band top and 3.18 eV below the conduction-band bottom. (+4/+2) isn't settled, and came out 0.59 eV above the valence-band top and 3.12 eV below the conduction-band bottom. It takes more than one electron at once (negative U), and there the charge +3 lies 0.37 eV higher. (+2/+1) lies 0.71 eV above the valence-band top and 3.00 eV below the conduction-band bottom. (+1/0) lies 1.39 eV above the valence-band top and 2.32 eV below the conduction-band bottom. (0/−1) lies 1.94 eV above the valence-band top and 1.77 eV below the conduction-band bottom.", "That puts (+5/+2) 3.01 eV, (+2/+1) 2.61 eV, (+1/0) 1.98 eV and (0/−1) 1.45 eV below HSE06's conduction-band bottom. Not all of that study's levels are settled.", "At a charge of −1, it has 4 Zn at 2.53 Å, where Se had 4 Zn at 2.42 Å. At a charge of 0, with one unpaired electron and 50% of the atoms' spin on one Bi, it has 4 Zn at 2.61 to 2.64 Å, where Se had 4 Zn at 2.42 Å. At a charge of +1, with two unpaired electrons and 53% of the atoms' spin on one Bi, it has 4 Zn at 2.67 to 2.82 Å, where Se had 4 Zn at 2.42 Å. At a charge of +2, with three unpaired electrons and 56% of the atoms' spin on one Bi, it has 4 Zn at 2.88 Å, where Se had 4 Zn at 2.42 Å. At a charge of +4, with one unpaired electron and 55% of the atoms' spin on one Bi, it has 2 S at 2.55 to 2.61 Å, where Se had 4 Zn at 2.42 Å (of which 4 Zn are now 3.22 to 3.86 Å away), and lies 1.6 Å off the site, and one Zn atom has moved 2.6 Å away from the defect's site.", "At a charge of +3 it can rearrange, but the best such structure that was found misses being stable by 0.37 eV where it comes nearest: it has 2 S at 2.65 to 2.68 Å and 3 Zn at 2.75 to 2.97 Å, where Se had 4 Zn at 2.42 Å (of which 1 Zn is now 3.84 Å away), and lies 1.1 Å off the site, and 2 Zn atoms have moved 0.8 Å away from the defect's site.", "The defect's own relaxation in DD-RSH-CAM gained 0.05 eV at +5, 0.03 eV at +4, 0.06 eV at +3, 0.02 eV at +2, 0.02 eV at +1, 0.01 eV at 0 and 0.01 eV at −1.", "At a charge of −1 the defect can capture a hole from the valence-band top, which frees 1.94 eV. The atoms then move, by 3.6 amu^½ Å in mass-weighted distance, and give 0.48 eV to phonons, so the emission peaks at 1.47 eV. Of that relaxation, 0.12 eV is the correction for the cell's size, mostly for the ions' polarisation beyond it. The motion and its forces are only those within the cell. By the forces that set off that motion, the phonons' mean energy is 29 meV, and so the Huang–Rhys factor is 17. That makes the band 0.27 eV wide at half its height in the cold, and 0.39 eV at 300 K. The two states' parabolas cross 1.1 eV up, which is the classical barrier to capture without light. Any error in DD-RSH-CAM's gap passes into these energies. Stiff modes rule the phonons' mean energy, so the Huang–Rhys factor is a lower bound. This hybrid's light, as it's calculated here, wasn't checked against measurement.", "Spin–orbit coupling is left out, and could move a level in the 6p shell of Bi by half an eV or more, though hardly one in its 6s shell. At a charge of +5 the correction for the cell's size is 4.2 eV. It takes the charge as a point, and hasn't been tested here at so high a charge, so what rests on that state is less sure than usual."]}, "run_times": ["HSE06 single point, with a search for lower states, in our DFT code, 2 runs (48 atoms): 111 to 280 s each on 8 vCPUs (AMD EPYC).", "HSE06 relaxation, with a search for lower states, in our DFT code, 11 runs (48 atoms): 55 to 397 s each on 8 vCPUs (AMD EPYC, Intel Xeon).", "HSE06 band edges of the host in our DFT code (8 atoms): 5 s on 16 vCPUs (AMD EPYC).", "HSE06 relaxation of the host's own cell in our DFT code (8 atoms): 12 s on 8 vCPUs (AMD EPYC).", "HSE06 band edges of the host in our DFT code (8 atoms): 9 s on 8 vCPUs (AMD EPYC).", "DD-RSH-CAM single point, with a search for lower states, in our DFT code, 2 runs (48 atoms): 128 to 616 s each on 8 vCPUs (AMD EPYC).", "DD-RSH-CAM relaxation, with a search for lower states, in our DFT code, 11 runs (48 atoms): 63 to 889 s each on 8 vCPUs (AMD EPYC, Intel Xeon).", "DD-RSH-CAM band edges of the host in our DFT code (8 atoms): 8 s on 16 vCPUs (AMD EPYC).", "DD-RSH-CAM relaxation of the host's own cell in our DFT code (8 atoms): 11 s on 8 vCPUs (AMD EPYC).", "DD-RSH-CAM band edges of the host in our DFT code (8 atoms): 12 s on 8 vCPUs (AMD EPYC).", "HSE06 single point of a reference in our DFT code, 2 runs (2 to 3 atoms): 16 to 17 s each on 8 vCPUs (AMD EPYC).", "r²SCAN single point, with a search for lower states, in our DFT code, 6 runs (48 atoms): 29 to 87 s each on 8 vCPUs (AMD EPYC).", "r²SCAN single point of a reference in our DFT code, 2 runs (2 to 3 atoms): 3 to 16 s each on 8 vCPUs (AMD EPYC, Intel Xeon).", "G₀W₀ of the host in our DFT code (8 atoms): 8 s on 16 vCPUs (AMD EPYC).", "G₀W₀ of a doped supercell in our DFT code (48 atoms): 215 s on 16 vCPUs (Intel Xeon)."]}